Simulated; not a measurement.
{"formula": "MoCr3Rh4", "space_group": "I4/mmm", "property": "orbital make-up of the electronic states", "method": {"name": "r²SCAN, with Löwdin's projections of the states", "program": "our DFT code", "known_error": "In our tests on 61 crystals, our DFT code and VASP agreed within 0.05 eV on a centre and 1 point on a share nine times in ten, but another choice of orbitals often changes a share by 10 to 60% of itself, and typically moves a centre by 0.1 eV, or by 0.3 for an early metal's d and 0.7 for a metal's p."}, "notes": ["Our DFT code projects the states on free atoms' orbitals, made orthogonal by Löwdin's method, and our own script averages over energy, so counts and shares are approximate.", "A shell's centre is the mean energy of the middle 80% of its filled states, over all its element's atoms, and its marks are the means around their 10% and 90% points. Its count includes its share of the bonds, so a formally empty shell has one too.", "Energies are from the Fermi level, and states are counted down to −12 eV, or −17 for Mo 4d and Cr 3d. A shell may have gaps between its marks, so its centre is a mean and needn't be a level. Weight in a distant band can pull a mark far out, and the centre too.", "Densities of states are of both spins, and are converged to about 5%, except beside narrow peaks and in dips. Those at the Fermi level are averaged over about 0.1 eV, so beside a steep edge they take in its tail.", "The rest of the states lies in shells that aren't named, such as most elements' outer s, or in no orbital, as between the atoms. Most metals' empty p shells aren't projected on, so their neighbours' counts and shares take in part of that weight.", "The remaining notes are on the crystal's structure and ground state.", "r²SCAN puts the magnetic metals Cr, Fe and Co too low in energy beside many of their compounds, so one that has been made can seem unstable, most of all where that element is among its competing phases.", "r²SCAN can give a metal moments that are too large, or that the real one lacks, and can choose the wrong order.", "r²SCAN's large moments on Cr made several metals' volumes over 5% too large in our tests."], "structure": {"cell": {"a": 3.858, "c": 14.869}, "sites": [["Mo", "2a", 0, 0, 0], ["Cr", "2b", 0, 0, 0.5], ["Cr", "4e", 0, 0, 0.25], ["Rh", "8g", 0, 0.5, 0.1241]], "relaxed_in": "r²SCAN", "starting_structure": "a calculated one from the Alexandria database"}, "values": {"filled_shells": {"Mo 4d": {"electrons_per_atom": 5.1, "centre_eV": -2.93, "lower_mark_eV": -5.1, "upper_mark_eV": -0.5}, "Cr 3d": {"electrons_per_atom": 4.9, "centre_eV": -1.97, "lower_mark_eV": -4.4, "upper_mark_eV": -0.5}, "Rh 4d": {"electrons_per_atom": 8.2, "centre_eV": -2.99, "lower_mark_eV": -4.9, "upper_mark_eV": -0.9}}, "states_at_the_fermi_level_per_eV_per_atom": 0.81, "mean_states_per_eV_per_atom_in_ranges_from_the_fermi_level": {"−1.5 to 0 eV": 1.3, "−0.3 to 0 eV": 0.88, "0 to 0.3 eV": 0.81, "0 to 1.5 eV": 0.7}, "shares_at_the_fermi_level_percent": {"Cr 3d": 37, "Rh 4d": 32, "Mo 4d": 15, "the rest": 17}, "states_at_the_fermi_level_per_eV_per_atom_of_its_element": {"Mo 4d": 0.94, "Cr 3d": 0.8, "Rh 4d": 0.51}}, "ground_state": {"method": "r²SCAN", "program": "our DFT code", "energy_above_hull_meV_per_atom": 40, "magnetic_order": "antiferromagnetic"}, "notes_on_the_results": {"notes": ["Within 1.5 eV of the Fermi level the density of states, per eV and atom and averaged over about 0.1 eV, is highest (1.70) at −0.85 eV. Within 1.5 eV of the Fermi level it is lowest (0.55) at +1.35 eV."]}, "run_times": {"this_property": ["Our DFT code, r²SCAN single point with density of states (16 atoms, 243 k-points, 1,445-point k-mesh for the density of states, spin-polarised): 60 s on 16 vCPUs (Intel Xeon)."]}}